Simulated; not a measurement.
{"material": "V₃Si on O-terminated diamond(001)", "family": "contacts to diamond", "design": {"semiconductor": "diamond", "face": "(001)", "contact": "V3Si", "termination": "O"}, "name": "V₃Si on O-terminated diamond(001)", "semiconductor": "diamond", "semiconductor_face": "(001)", "contact": "V3Si", "contact_structure": "A15", "contact_space_group": "Pm-3n", "spin": "none, so any magnetic order is left out", "terminating_element": "O", "segregated_element": null, "method": "Periodic cells of alternating semiconductor and contact, each with two interfaces and its own orientation of the contact, which takes the strain. The learned potential PET-MAD chose each cell's endings and arrangement. Our DFT code then relaxed all but the semiconductor's middle in r²SCAN (PAW, 480 eV). A barrier joins r²SCAN's Fermi level to the bulk's HSE06 band edges through the electrostatic potential in that middle, with spin–orbit coupling in the valence edge. It and the interface energy are means of the cell's two interfaces. The interface energy is against the bulk semiconductor and the strained contact, whose strain energy is the learned potential's, at the chemical potentials given, which are in the middle of any range that is left free, and against the pure element for any added atoms. That with no reservoir has each cell at the potentials that favour it least, of those that the two crystals allow. A relaxation has settled once its forces are under 0.12 eV/Å and the next step promises under 0.03 eV, or once they are under 0.35 eV/Å and two steps have gained under 0.03 eV.", "check_against_measurements": {"summary": "This method failed its comparison with measurements on such contacts. Against published hole barriers of 38 contacts on bare or terminated diamond, it was 0.62 eV off (root mean square), and 0.31 eV too high on average. The difference between two contacts or terminations was 0.66 eV off, which ties with the 0.67 eV of predicting none. Compounds and interface energies are unchecked. That comparison came before terminated faces were made to keep their order, and a rerun of most of those cases was no better. The calculated gap is 5.30 eV, against a measured 5.47 (as quoted by Baumann and Nemanich, Journal of Applied Physics 83, 2072, 1998). So these values are this method's, and aren't known to be a real contact's.", "properties": {}}, "notes": ["with one cell, the barrier is that of the arrangement found, and another search could give a different one", "the interface energy includes the added atoms' binding, against their own gas or crystal, so it can be negative", "every interface is clean and at 0 K; the search lets the outer 3 to 4 Å of each crystal mix, which for a reactive metal can take up most or all of the contact, as that may be only 11 Å thick", "the search is short and can miss the lowest arrangement, and the barriers have no image lowering or band bending", "the k-mesh is shifted to leave out the zone's centre, so states at a band's very edge aren't sampled; a negative barrier means that the Fermi level lies in the band, and its size is rough", "VASP supplied the band edges' small steps from the k-mesh to the true extrema, and the spin–orbit shift", "each face has one terminating atom for each of its outer atoms, and the search favoured arrangements that keep that layer on it under the contact"], "electron_barrier_eV": 3.02, "hole_barrier_eV": 2.28, "hse06_band_gap_eV": 5.3, "interface_energy_J_per_m2": -2.41, "interface_energy_with_no_reservoir_J_per_m2": -2.26, "values_are": "means over the cells", "cells_without_a_result": 0, "barrier_standard_error_eV": 0.52, "barrier_standard_error_is": "from the 0.52 eV by which such a contact's cells usually scatter", "chemical_potentials_against_the_elements_eV": {"C": 0.0, "V": -0.34, "Si": -1.01}, "cells": [{"contact_face": "(110)", "contact_strains_percent": [-1.1, -6.8], "area_angstrom2": 57.1, "formula": "C180O18Si16V51", "electron_barrier_eV": 3.02, "hole_barrier_eV": 2.28, "interface_energy_J_per_m2": -2.41, "rough_electron_barriers_at_the_semiconductors_upper_and_lower_faces_from_the_field_in_its_middle_eV": [3.1, 2.94], "k_mesh": [4, 4, 1], "largest_force_eV_per_angstrom": 0.18, "relaxation_settled": true, "thickest_mixed_layer_angstrom": 0.0, "contact_atoms": 67, "contact_atoms_over_3.6_angstrom_from_the_semiconductors": 52, "structure_from_the_learned_potential": {"lattice_angstrom": [[-7.553, 0.0, 0.0], [-2.518, -7.553, 0.0], [2.389, 3.306, 35.0]], "species": ["V", "V", "V", "V", "Si", "Si", "Si", "Si", "V", "V", "V", "V", "V", "V", "V", "O", "O", "O", "O", "O", "O", "O", "O", "O", "C", "C", "C", "C", "C", "C", "C", "C", "C", "C", "C", "C", "C", "C", "C", "C", "C", "C", "C", "C", "C", "C", "C", "C", "C", "C", "C", "C", "C", "C", "C", "C", "C", "C", "C", "C", "C", "C", "C", "C", "C", "C", "C", "C", "C", "C", "C", "C", "C", "C", "C", "C", "C", "C", "C", "C", "C", "C", "C", "C", "C", "C", "C", "C", "C", "C", "C", "C", "C", "C", "C", "C", "C", "C", "C", "C", "C", "C", "C", "C", "C", "C", "C", "C", "C", "C", "C", "C", "C", "C", "C", "C", "C", "C", "C", "C", "C", "C", "C", "C", "C", "C", "C", "C", "C", "C", "C", "C", "C", "C", "C", "C", "C", "C", "C", "C", "C", "C", "C", "C", "C", "C", "C", "C", "C", "C", "C", "C", "C", "C", "C", "C", "C", "C", "C", "C", "C", "C", "C", "C", "C", "C", "C", "C", "C", "C", "C", "C", "C", "C", "C", "C", "C", "C", "C", "C", "C", "C", "C", "C", "C", "C", "C", "C", "C", "C", "C", "C", "C", "C", "C", "C", "C", "C", "C", "C", "C", "C", "C", "C", "O", "O", "O", "O", "O", "O", "O", "O", "O", "V", "V", "V", "V", "V", "V", "V", "V", "Si", "Si", "Si", "Si", "V", "V", "V", "V", "V", "V", "V", "V", "V", "V", "V", "V", "Si", "Si", "Si", "Si", "V", "V", "V", "V", "V", "V", "V", "V", "V", "V", "V", "V", "Si", "Si", "Si", "Si", "V", "V", "V", "V", "V", "V", "V", "V"], "cartesian_positions_angstrom": [[-2.375, -5.881, -11.772], [-4.832, -2.094, -11.727], [-7.429, -1.217, -11.723], [-4.867, -5.019, -11.662], [-2.89, -3.509, -11.277], [-6.749, -3.578, -11.036], [-8.012, -7.292, -10.959], [-4.306, -7.388, -10.946], [-8.624, -4.92, -9.969], [-1.172, -2.297, -9.933], [-6.189, -5.947, -9.747], [-3.547, -1.315, -9.733], [-6.236, -1.585, -9.475], [-2.411, -7.156, -9.22], [-3.841, -4.014, -9.241], [-2.447, -5.198, -8.43], [-7.56, -5.129, -8.391], [-4.861, -2.515, -8.407], [-2.546, -2.52, -8.401], [-5.145, -5.066, -8.374], [-7.539, -2.512, -8.339], [-5.759, -0.145, -8.142], [-5.994, -7.522, -8.09], [-1.305, -0.005, -7.813], [-5.039, -7.529, -7.118], [-4.964, -5.027, -7.084], [-5.106, -0.03, -7.07], [-7.974, -5.065, -7.087], [-2.668, -7.535, -7.081], [-2.083, -5.056, -7.071], [-7.591, -2.525, -7.058], [-4.55, -2.514, -7.05], [-2.889, -2.512, -7.041], [-7.604, -3.783, -6.268], [-7.551, -1.257, -6.274], [-4.966, -3.78, -6.268], [-5.036, -6.269, -6.253], [-7.594, -6.309, -6.249], [-2.505, -3.786, -6.241], [-2.49, -6.3, -6.229], [-4.964, -1.272, -6.234], [-2.554, -1.242, -6.222], [-6.29, -3.774, -5.389], [-6.306, -6.28, -5.36], [-6.285, -1.269, -5.364], [-1.271, -1.264, -5.347], [-3.773, -6.273, -5.34], [-1.269, -3.742, -5.322], [-3.755, -3.822, -5.318], [-8.818, -6.342, -5.306], [-3.768, -1.218, -5.294], [-6.295, -5.027, -4.474], [-6.294, -2.524, -4.476], [-3.774, -7.549, -4.461], [-6.292, -0.018, -4.442], [-8.814, -5.035, -4.446], [-3.769, -2.521, -4.442], [-1.258, -2.51, -4.444], [-6.296, -7.532, -4.437], [-3.778, -5.042, -4.434], [-2.518, -5.036, -3.561], [-2.518, -2.518, -3.561], [-7.553, -5.036, -3.561], [-7.553, -2.518, -3.561], [-7.553, 0.0, -3.561], [-5.036, -5.036, -3.561], [-5.036, -2.518, -3.561], [-5.036, 0.0, -3.561], [-2.518, 0.0, -3.561], [-2.518, -3.777, -2.67], [-2.518, -1.259, -2.67], [-7.553, -3.777, -2.67], [-7.553, -1.259, -2.67], [-2.518, -6.294, -2.67], [-5.036, -3.777, -2.67], [-5.036, -1.259, -2.67], [-7.553, -6.294, -2.67], [-5.036, -6.294, -2.67], [-8.812, -6.294, -1.78], [-1.259, -3.777, -1.78], [-6.294, -6.294, -1.78], [-6.294, -3.777, -1.78], [-6.294, -1.259, -1.78], [-3.777, -6.294, -1.78], [-3.777, -3.777, -1.78], [-3.777, -1.259, -1.78], [-1.259, -1.259, -1.78], [-8.812, -5.036, -0.89], [-1.259, -2.518, -0.89], [-6.294, -5.036, -0.89], [-6.294, -2.518, -0.89], [-6.294, 0.0, -0.89], [-3.777, -5.036, -0.89], [-3.777, -2.518, -0.89], [-3.777, 0.0, -0.89], [-1.259, 0.0, -0.89], [-7.553, -7.553, 0.0], [-7.553, -5.036, 0.0], [-5.036, -7.553, 0.0], [-5.036, -5.036, 0.0], [-5.036, -2.518, 0.0], [-2.518, -7.553, 0.0], [-2.518, -5.036, 0.0], [-2.518, -2.518, 0.0], [-7.553, -2.518, 0.0], [-7.553, -6.294, 0.89], [-7.553, -3.777, 0.89], [-5.036, -6.294, 0.89], [-5.036, -3.777, 0.89], [-5.036, -1.259, 0.89], [-2.518, -6.294, 0.89], [-2.518, -3.777, 0.89], [-2.518, -1.259, 0.89], [-7.553, -1.259, 0.89], [-3.777, -1.259, 1.78], [-6.294, -6.294, 1.78], [-1.259, -1.259, 1.78], [-3.777, -6.294, 1.78], [-3.777, -3.777, 1.78], [-6.294, -1.259, 1.78], [-8.812, -6.294, 1.78], [-8.812, -3.777, 1.78], [-6.294, -3.777, 1.78], [-6.294, -7.553, 2.67], [-6.294, -5.036, 2.67], [-3.777, -7.553, 2.67], [-3.777, -5.036, 2.67], [-3.777, -2.518, 2.67], [-8.812, -7.553, 2.67], [-8.812, -5.036, 2.67], [-1.259, -2.518, 2.67], [-6.294, -2.518, 2.67], [-2.518, -2.518, 3.561], [-2.518, 0.0, 3.561], [-7.553, -2.518, 3.561], [-2.518, -7.553, 3.561], [-2.518, -5.036, 3.561], [-5.036, -2.518, 3.561], [-7.553, -7.553, 3.561], [-7.553, -5.036, 3.561], [-5.036, -5.036, 3.561], [-7.557, -3.779, 4.448], [-7.556, -1.259, 4.449], [-2.514, -6.295, 4.451], [-5.038, -6.296, 4.45], [-2.52, -1.257, 4.45], [-5.043, -1.259, 4.45], [-5.041, -3.779, 4.448], [-7.56, -6.292, 4.448], [-2.512, -3.776, 4.448], [-6.297, -1.253, 5.341], [-8.812, -6.297, 5.343], [-1.264, -1.248, 5.338], [-8.812, -3.783, 5.339], [-6.297, -6.301, 5.333], [-3.779, -3.785, 5.332], [-6.296, -3.773, 5.335], [-3.78, -6.292, 5.337], [-3.782, -1.266, 5.338], [-1.276, -2.516, 6.209], [-8.816, -5.048, 6.236], [-6.289, -5.04, 6.212], [-6.294, 0.004, 6.234], [-3.784, -7.534, 6.233], [-6.289, -2.508, 6.226], [-3.783, -0.012, 6.23], [-3.786, -2.534, 6.228], [-3.786, -5.03, 6.237], [-7.558, -2.5, 7.071], [-7.534, -5.053, 7.083], [-10.065, -7.525, 7.114], [-5.047, -7.548, 7.112], [-2.528, -2.535, 7.106], [-5.045, -5.02, 7.128], [-2.53, -5.036, 7.146], [-5.042, -2.524, 7.157], [-5.044, -0.026, 7.136], [-7.547, -3.78, 7.902], [-2.515, -1.296, 7.962], [-7.57, -1.197, 7.967], [-5.037, -6.248, 8.001], [-7.542, -6.349, 7.991], [-2.498, -3.792, 8.026], [-5.077, -3.766, 8.064], [-2.507, -6.286, 8.056], [-5.057, -1.28, 8.066], [-8.729, -3.789, 8.824], [-1.273, -1.244, 8.822], [-6.285, -6.305, 8.896], [-6.408, -3.768, 8.921], [-3.72, -1.272, 8.92], [-3.762, -3.779, 8.954], [-3.806, -6.289, 8.965], [-8.757, -6.303, 8.977], [-6.403, -1.239, 8.997], [-0.98, -2.517, 9.581], [-6.681, -5.038, 9.707], [-3.333, -0.02, 9.72], [-8.342, -5.016, 9.734], [-1.649, -0.028, 9.743], [-3.831, -2.524, 9.753], [-6.906, -2.499, 9.77], [-3.75, -5.024, 9.774], [-8.856, -7.54, 9.798], [-1.812, -2.596, 10.674], [-4.421, -2.553, 10.871], [-6.212, -5.012, 11.04], [-3.748, -0.085, 11.038], [-3.594, -4.986, 11.048], [-1.201, -0.124, 11.087], [-8.591, -4.96, 11.112], [-8.682, -7.535, 11.137], [-6.794, -2.453, 11.148], [-7.357, -6.356, 12.024], [-1.076, -1.954, 12.26], [-5.082, -1.319, 12.336], [-7.328, -3.953, 12.368], [-4.711, -3.91, 12.425], [-2.529, -0.188, 12.513], [-2.387, -4.706, 12.659], [-9.9, -7.272, 12.81], [-3.133, -2.218, 13.746], [-4.31, -5.931, 13.936], [-6.864, -2.081, 14.005], [-8.215, -5.81, 14.106], [-6.388, -7.404, 14.586], [-6.18, -4.477, 14.602], [-1.256, -3.528, 14.654], [-1.21, -0.679, 14.7], [-3.727, -4.014, 15.454], [-6.269, -0.254, 15.596], [-4.952, -2.149, 15.555], [-2.515, -5.914, 15.646], [-7.488, -5.424, 16.398], [-2.5, -1.687, 16.303], [-5.02, -6.39, 16.334], [-7.519, -2.596, 16.38], [-1.85, -4.016, 17.234], [-4.364, -0.244, 17.227], [-5.606, -4.017, 17.214], [-0.616, -0.262, 17.25], [-3.725, -2.584, 18.124], [-8.774, -6.367, 18.12], [-3.748, -5.459, 18.115], [-6.249, -1.68, 18.127], [-1.228, -2.141, 18.941], [-6.247, -5.905, 18.926], [-2.489, -0.252, 18.97], [-7.506, -4.016, 18.968], [-4.999, -3.571, 19.776], [-2.472, -7.338, 19.779], [-2.473, -4.471, 19.78], [-4.981, -0.701, 19.779], [-6.887, -2.142, 20.671], [-4.37, -5.907, 20.67], [-3.121, -2.147, 20.692], [-8.12, -5.894, 20.656], [-1.254, -0.726, 21.482], [-6.257, -4.475, 21.577], [-1.227, -3.573, 21.58], [-6.239, -7.332, 21.56], [-6.189, -0.241, 22.246], [-3.755, -4.024, 22.37], [-2.462, -5.858, 22.327], [-5.002, -2.162, 22.418]]}, "structure_relaxed_in_r2scan": {"lattice_angstrom": [[-7.553, 0.0, 0.0], [-2.518, -7.553, 0.0], [2.365, 3.246, 35.035]], "species": ["V", "V", "V", "V", "Si", "Si", "Si", "Si", "V", "V", "V", "V", "V", "V", "V", "O", "O", "O", "O", "O", "O", "O", "O", "O", "C", "C", "C", "C", "C", "C", "C", "C", "C", "C", "C", "C", "C", "C", "C", "C", "C", "C", "C", "C", "C", "C", "C", "C", "C", "C", "C", "C", "C", "C", "C", "C", "C", "C", "C", "C", "C", "C", "C", "C", "C", "C", "C", "C", "C", "C", "C", "C", "C", "C", "C", "C", "C", "C", "C", "C", "C", "C", "C", "C", "C", "C", "C", "C", "C", "C", "C", "C", "C", "C", "C", "C", "C", "C", "C", "C", "C", "C", "C", "C", "C", "C", "C", "C", "C", "C", "C", "C", "C", "C", "C", "C", "C", "C", "C", "C", "C", "C", "C", "C", "C", "C", "C", "C", "C", "C", "C", "C", "C", "C", "C", "C", "C", "C", "C", "C", "C", "C", "C", "C", "C", "C", "C", "C", "C", "C", "C", "C", "C", "C", "C", "C", "C", "C", "C", "C", "C", "C", "C", "C", "C", "C", "C", "C", "C", "C", "C", "C", "C", "C", "C", "C", "C", "C", "C", "C", "C", "C", "C", "C", "C", "C", "C", "C", "C", "C", "C", "C", "C", "C", "C", "C", "C", "C", "C", "C", "C", "C", "C", "C", "O", "O", "O", "O", "O", "O", "O", "O", "O", "V", "V", "V", "V", "V", "V", "V", "V", "Si", "Si", "Si", "Si", "V", "V", "V", "V", "V", "V", "V", "V", "V", "V", "V", "V", "Si", "Si", "Si", "Si", "V", "V", "V", "V", "V", "V", "V", "V", "V", "V", "V", "V", "Si", "Si", "Si", "Si", "V", "V", "V", "V", "V", "V", "V", "V"], "cartesian_positions_angstrom": [[-2.397, -5.857, -11.8], [-4.854, -2.076, -11.757], [-7.454, -1.18, -11.736], [-4.903, -4.945, -11.738], [-2.936, -3.497, -11.323], [-6.784, -3.527, -11.072], [-8.05, -7.284, -11.025], [-4.327, -7.323, -10.972], [-8.734, -4.841, -9.981], [-1.262, -2.292, -9.917], [-6.258, -5.864, -9.791], [-3.6, -1.231, -9.797], [-6.278, -1.536, -9.437], [-2.435, -7.158, -9.193], [-3.957, -4.042, -9.316], [-2.506, -5.162, -8.412], [-7.584, -5.075, -8.425], [-4.918, -2.537, -8.399], [-2.595, -2.451, -8.422], [-5.121, -5.173, -8.355], [-7.623, -2.482, -8.382], [-5.689, -0.048, -8.276], [-6.134, -7.519, -7.885], [-1.384, -0.015, -7.812], [-5.046, -7.538, -7.018], [-4.998, -5.058, -7.054], [-4.95, -0.007, -7.173], [-7.974, -5.045, -7.107], [-2.674, -7.533, -7.109], [-2.11, -5.047, -7.068], [-7.586, -2.512, -7.078], [-4.582, -2.521, -7.056], [-2.906, -2.5, -7.064], [-7.608, -3.768, -6.286], [-7.553, -1.253, -6.288], [-4.978, -3.79, -6.273], [-5.036, -6.271, -6.2], [-7.593, -6.301, -6.27], [-2.509, -3.776, -6.257], [-2.505, -6.299, -6.237], [-4.974, -1.26, -6.256], [-2.551, -1.257, -6.195], [-6.296, -3.772, -5.394], [-6.318, -6.276, -5.347], [-6.283, -1.258, -5.385], [-1.263, -1.272, -5.342], [-3.767, -6.277, -5.322], [-1.269, -3.742, -5.331], [-3.759, -3.818, -5.325], [-8.818, -6.347, -5.33], [-3.776, -1.228, -5.294], [-6.298, -5.024, -4.469], [-6.297, -2.518, -4.484], [-3.772, -7.554, -4.453], [-6.287, -0.017, -4.452], [-8.815, -5.039, -4.456], [-3.773, -2.522, -4.441], [-1.258, -2.513, -4.443], [-6.303, -7.537, -4.435], [-3.773, -5.038, -4.434], [-2.518, -5.036, -3.561], [-2.518, -2.518, -3.561], [-7.553, -5.036, -3.561], [-7.553, -2.518, -3.561], [-7.553, 0.0, -3.561], [-5.036, -5.036, -3.561], [-5.036, -2.518, -3.561], [-5.036, 0.0, -3.561], [-2.518, 0.0, -3.561], [-2.518, -3.777, -2.67], [-2.518, -1.259, -2.67], [-7.553, -3.777, -2.67], [-7.553, -1.259, -2.67], [-2.518, -6.294, -2.67], [-5.036, -3.777, -2.67], [-5.036, -1.259, -2.67], [-7.553, -6.294, -2.67], [-5.036, -6.294, -2.67], [-8.812, -6.294, -1.78], [-1.259, -3.777, -1.78], [-6.294, -6.294, -1.78], [-6.294, -3.777, -1.78], [-6.294, -1.259, -1.78], [-3.777, -6.294, -1.78], [-3.777, -3.777, -1.78], [-3.777, -1.259, -1.78], [-1.259, -1.259, -1.78], [-8.812, -5.036, -0.89], [-1.259, -2.518, -0.89], [-6.294, -5.036, -0.89], [-6.294, -2.518, -0.89], [-6.294, 0.0, -0.89], [-3.777, -5.036, -0.89], [-3.777, -2.518, -0.89], [-3.777, 0.0, -0.89], [-1.259, 0.0, -0.89], [-7.553, -7.553, 0.0], [-7.553, -5.036, 0.0], [-5.036, -7.553, 0.0], [-5.036, -5.036, 0.0], [-5.036, -2.518, 0.0], [-2.518, -7.553, 0.0], [-2.518, -5.036, 0.0], [-2.518, -2.518, 0.0], [-7.553, -2.518, 0.0], [-7.553, -6.294, 0.89], [-7.553, -3.777, 0.89], [-5.036, -6.294, 0.89], [-5.036, -3.777, 0.89], [-5.036, -1.259, 0.89], [-2.518, -6.294, 0.89], [-2.518, -3.777, 0.89], [-2.518, -1.259, 0.89], [-7.553, -1.259, 0.89], [-3.777, -1.259, 1.78], [-6.294, -6.294, 1.78], [-1.259, -1.259, 1.78], [-3.777, -6.294, 1.78], [-3.777, -3.777, 1.78], [-6.294, -1.259, 1.78], [-8.812, -6.294, 1.78], [-8.812, -3.777, 1.78], [-6.294, -3.777, 1.78], [-6.294, -7.553, 2.67], [-6.294, -5.036, 2.67], [-3.777, -7.553, 2.67], [-3.777, -5.036, 2.67], [-3.777, -2.518, 2.67], [-8.812, -7.553, 2.67], [-8.812, -5.036, 2.67], [-1.259, -2.518, 2.67], [-6.294, -2.518, 2.67], [-2.518, -2.518, 3.561], [-2.518, 0.0, 3.561], [-7.553, -2.518, 3.561], [-2.518, -7.553, 3.561], [-2.518, -5.036, 3.561], [-5.036, -2.518, 3.561], [-7.553, -7.553, 3.561], [-7.553, -5.036, 3.561], [-5.036, -5.036, 3.561], [-7.553, -3.778, 4.449], [-7.552, -1.257, 4.45], [-2.519, -6.294, 4.452], [-5.035, -6.296, 4.45], [-2.515, -1.258, 4.451], [-5.036, -1.257, 4.451], [-5.036, -3.778, 4.45], [-7.554, -6.294, 4.45], [-2.518, -3.778, 4.452], [-6.291, -1.256, 5.341], [-8.812, -6.297, 5.341], [-1.258, -1.252, 5.34], [-8.811, -3.78, 5.338], [-6.293, -6.298, 5.338], [-3.78, -3.777, 5.345], [-6.292, -3.774, 5.339], [-3.781, -6.288, 5.346], [-3.776, -1.265, 5.342], [-1.259, -2.516, 6.214], [-8.813, -5.048, 6.231], [-6.287, -5.04, 6.22], [-6.288, 0.002, 6.234], [-3.78, -7.536, 6.235], [-6.287, -2.507, 6.231], [-3.779, -0.009, 6.232], [-3.782, -2.527, 6.239], [-3.779, -5.027, 6.246], [-7.55, -2.502, 7.085], [-7.538, -5.058, 7.09], [-10.061, -7.526, 7.12], [-5.043, -7.544, 7.119], [-2.516, -2.535, 7.105], [-5.042, -5.016, 7.14], [-2.521, -5.042, 7.146], [-5.04, -2.518, 7.162], [-5.038, -0.021, 7.14], [-7.55, -3.785, 7.915], [-2.515, -1.295, 7.964], [-7.571, -1.2, 7.974], [-5.032, -6.247, 8.017], [-7.531, -6.344, 8.006], [-2.497, -3.791, 8.022], [-5.069, -3.757, 8.073], [-2.506, -6.287, 8.064], [-5.052, -1.276, 8.074], [-8.741, -3.796, 8.83], [-1.275, -1.248, 8.829], [-6.275, -6.298, 8.916], [-6.401, -3.756, 8.929], [-3.715, -1.272, 8.927], [-3.755, -3.787, 8.963], [-3.793, -6.284, 8.979], [-8.756, -6.306, 8.972], [-6.395, -1.239, 8.993], [-0.999, -2.522, 9.586], [-6.672, -5.026, 9.722], [-3.334, -0.016, 9.732], [-8.351, -5.024, 9.733], [-1.631, -0.029, 9.745], [-3.833, -2.526, 9.763], [-6.92, -2.494, 9.787], [-3.741, -5.023, 9.792], [-8.838, -7.544, 9.797], [-1.858, -2.607, 10.663], [-4.465, -2.543, 10.846], [-6.23, -5.002, 11.054], [-3.746, -0.084, 11.045], [-3.629, -4.953, 11.087], [-1.201, -0.136, 11.091], [-8.608, -4.98, 11.105], [-8.689, -7.544, 11.138], [-6.834, -2.448, 11.164], [-7.355, -6.356, 12.091], [-1.188, -1.992, 12.315], [-5.128, -1.343, 12.376], [-7.354, -3.934, 12.392], [-4.786, -3.932, 12.475], [-2.539, -0.166, 12.522], [-2.368, -4.65, 12.595], [-9.89, -7.357, 12.775], [-3.207, -2.208, 13.79], [-4.31, -5.95, 13.955], [-6.932, -2.079, 14.016], [-8.265, -5.762, 14.116], [-6.46, -7.387, 14.602], [-6.195, -4.485, 14.626], [-1.298, -3.495, 14.722], [-1.298, -0.721, 14.754], [-3.754, -4.064, 15.466], [-6.325, -0.252, 15.559], [-5.013, -2.159, 15.598], [-2.54, -5.93, 15.698], [-7.529, -5.442, 16.414], [-2.548, -1.704, 16.374], [-5.058, -6.407, 16.35], [-7.544, -2.605, 16.412], [-1.884, -4.026, 17.295], [-4.43, -0.245, 17.257], [-5.632, -4.04, 17.255], [-0.657, -0.276, 17.297], [-3.771, -2.581, 18.122], [-8.833, -6.369, 18.138], [-3.786, -5.482, 18.135], [-6.304, -1.719, 18.125], [-1.268, -2.138, 18.942], [-6.282, -5.925, 18.925], [-2.546, -0.25, 19.015], [-7.535, -4.054, 19.017], [-5.035, -3.603, 19.805], [-2.504, -7.358, 19.82], [-2.507, -4.467, 19.836], [-5.028, -0.703, 19.805], [-6.923, -2.161, 20.667], [-4.399, -5.913, 20.684], [-3.171, -2.159, 20.673], [-8.161, -5.914, 20.669], [-1.31, -0.725, 21.474], [-6.305, -4.493, 21.588], [-1.258, -3.589, 21.58], [-6.289, -7.361, 21.576], [-6.25, -0.264, 22.27], [-3.792, -4.009, 22.363], [-2.5, -5.883, 22.402], [-5.042, -2.17, 22.445]]}}], "notes_on_the_results": {"notes": ["the search could add or remove atoms at the chemical potentials given, as if from a reservoir, and the interface energy includes what that gained; had the two crystals been their only source, with pure elements left over, the same cells would give −2.26 J/m², or less if those elements reacted in turn"]}, "run_times": ["structure search with the learned potential PET-MAD (265 atoms): 2,034 s on 16 vCPUs (AMD EPYC).", "r²SCAN relaxation in our DFT code (265 atoms): 809 s on 16 vCPUs (Intel Xeon).", "r²SCAN single point in our DFT code (265 atoms): 3,003 s on 16 vCPUs (Intel Xeon)."]}